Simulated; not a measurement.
{"formula": "RhGeRuO6", "space_group": "P4_2nm", "property": "a calculation that gave no result", "of": {"calculation": "magnetocrystalline anisotropy", "settings": {"functional": "r2SCAN", "self-consistent": false}}, "method": {"name": "magnetocrystalline anisotropy, for the crystal as relaxed in r²SCAN", "program": "dft"}, "notes": ["The remaining notes are on the crystal's structure and ground state.", "Without a U, r²SCAN can turn an insulating oxide or halide with moments into a metal.", "r²SCAN can give a metal moments that are too large, or that the real one lacks, and can choose the wrong order."], "caution": "The crystal's structure or ground state is in some doubt; see the notes after the results.", "structure": {"cell": {"a": 4.465, "c": 9.11}, "sites": [["Rh", "2a", 0, 0, 0], ["Ge", "2a", 0, 0, 0.3324], ["Ru", "2a", 0, 0, 0.6634], ["O", "4c", 0.1899, 0.1899, 0.495], ["O", "4c", 0.1938, 0.1938, 0.1719], ["O", "4c", 0.2003, 0.2003, 0.8313]], "relaxed_in": "r²SCAN", "starting_structure": "a calculated one from the Alexandria database"}, "ground_state": {"method": "r²SCAN", "program": "dft", "energy_above_hull_meV_per_atom": 47, "magnetic_order": "ferromagnetic"}, "notes_on_the_results": {"notes": ["The anisotropy is not settled, since the spins' response to spin–orbit coupling could not be solved.", "The remaining notes are on the crystal's structure and ground state.", "The ground state leaves out spin–orbit coupling, which is strong on Ru, and can change or remove the moments, and with them the order and any gap."]}, "run_times": {"this_calculation": ["r²SCAN single point with force-theorem magnetic anisotropy, stopped by an error (18 atoms, 216 k-points, spin-polarised): 76 s on 16 vCPUs (Intel Xeon)."]}}